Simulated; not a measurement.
{"formula": "BaPt2Bi2", "space_group": "P2_1/m", "property": "plasma frequency and Fermi velocity", "method": {"name": "r²SCAN+rVV10", "program": "The DFT code and BoltzTraP2 26.3.1", "known_error": "In our tests on 28 metals, its plasma frequencies missed the measured ones by 13% in the median and were mostly too high, most of all in the magnets Fe and FeSn, at 1.7 and 2.6 times the measured."}, "notes": ["BoltzTraP2 interpolated the bands from 4550 irreducible k-points. The sums over the Fermi surface are at 300 K, without spin–orbit coupling. The plasma frequency is Drude's, unscreened. All electrons are taken to have one mean free path λ, which isn't calculated. Correlations that make electrons heavier are left out."], "values": {"plasma_frequency_eV": 3.82, "rms_fermi_velocity_1e5_m_per_s": 5.4, "resistivity_times_mean_free_path_1e-16_ohm_m2": 19.3, "lowest_plasma_frequency_eV": 2.54, "highest_plasma_frequency_eV": 4.32, "resistivity_times_mean_free_path_along_best_axis_1e-16_ohm_m2": 14.9, "resistivity_times_mean_free_path_along_worst_axis_1e-16_ohm_m2": 42.5}, "structure": {"cell": {"a": 4.999, "b": 4.86, "c": 10.697, "beta": 92.09}, "sites": [["Ba", "2e", 0.2358, 0.25, 0.2426], ["Pt", "2e", 0.2555, 0.25, 0.6239], ["Pt", "2e", 0.8236, 0.25, 0.0022], ["Bi", "2e", 0.3057, 0.25, 0.8831], ["Bi", "2e", 0.749, 0.25, 0.5022]], "relaxed_in": "r²SCAN+rVV10", "starting_structure": "a calculated one, made by putting other elements into a structure from the Materials Project or the Crystallography Open Database and relaxing it with the learned potential PET-OMat"}, "ground_state": {"method": "r²SCAN+rVV10", "program": "dft", "energy_above_hull_meV_per_atom": 0, "magnetic_order": "none"}, "notes_on_the_results": {"notes": ["The plasma frequency is 2.54 eV at 3° from c and 4.32 across that direction, with a root mean square of 3.82. On their own k-mesh, these sums have 0.50 states per eV and atom at the Fermi level.", "The resistivity times λ is 14.9 × 10⁻¹⁶ Ω m² at 2° from the normal to the bc plane, 15.4 along b and 42.5 at 2° from c, with a harmonic mean of 19.3."]}, "run_times": {"this_property": ["r²SCAN+rVV10 single point with band energies, 13 runs (10 atoms, 168 k-points): from 14 s (bands at 88 k-points) to 40 s (bands at 1,138 k-points) on 16 vCPUs (AMD EPYC), summing to 6.5 min.", "BoltzTraP2, band interpolation and Boltzmann transport, 4 runs (10 atoms, 5 bands): from 2 s (88 irreducible k-points) to 10 s (1,580 irreducible k-points) on 4 vCPUs (AMD EPYC), summing to 20 s.", "BoltzTraP2, band interpolation and Boltzmann transport (10 atoms, 5 bands, 4,550 irreducible k-points): 71 s on 32 vCPUs (AMD EPYC).", "Together these used 2.4 vCPU-hours."]}}